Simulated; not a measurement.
{"material": "amorphous Sc₂O₃", "defect": "N in place of O", "method": "These results are calculated by density functional theory, in the hybrid HSE06 unless a key names another functional. The film is modelled by 6 periodic cells, with no surface, which were chosen from 11 for a low energy and a wide gap. First the learned potential PET-MAD-S 1.6 quenched them from the melt at about 300 K/ps, with springs to keep hot anions from pairing. r²SCAN then aged each by keeping whichever of over 100 local disturbances lowered it, and r²SCAN+rVV10 relaxed it to zero stress. Plain r²SCAN then relaxed its atoms once more. Each site is a random O atom of a cell. The film only relaxes about the defect, and isn't melted or annealed with it, so an impurity that was there during growth may be bonded otherwise. Our plane-wave PAW DFT code relaxed each charge at fixed volume and spin, first in r²SCAN (500 eV) from distorted starts and from the neighbouring charges' structures, and then in HSE06 (450 eV) from the best of those, at Γ. Spin–orbit coupling and zero-point motion are left out. Charged cells have Kumagai and Oba's correction, and vertical levels that of Gake et al., both in our own code, with the film's dielectric constants from perturbation theory in r²SCAN, at Γ in one to three of its cells.", "known_error": "In our tests, mostly on vacancies, H and main-group guests in oxides and nitrides, a site's thermodynamic level in HSE06 moved by 0.05 eV in VASP at the same structures (root mean square), by 0.2 in a cell four times as large, and by 0.2 with 60% more starts, which moved a mean of six sites by 0.1. Most hardly moved, and a few by 1 eV or more. Those starts moved HSE06's vertical levels by 0.4 eV, and formation energies in both HSE06 and r²SCAN by 0.2, apart from two sites in Si₃N₄. Where we compared them, HSE06's gaps of such cells lay from about 1.5 eV under measured ones (SiO₂ and AlN) to about 1 over (Nb₂O₅), so whether a level near an edge is in a real film's gap isn't settled.", "check_against_measurements": "In HSE06, eleven vertical levels in amorphous oxides were 0.9 eV from measured absorption, photoemission and detrapping energies (root mean square), which misses our bar of 0.6, though an absorption also has the attraction that these leave out. The error in a change was 1.2 eV, against 2.1 for predicting none. HSE06's thermodynamic levels in two silicate glasses failed against redox potentials in melts: under 80% of pairs were in order, and changes were worse than predicting none. A melt compensates each charge and these cells don't, and the errors follow the defect's charge, by about 1 eV for each unit.", "definitions": "A level is the Fermi level at which two relaxed charges are equal in energy, whatever barrier lies between them. A vertical level keeps the atoms of its first charge, and has no attraction between electron and hole. Each method's edges are its own highest filled and lowest empty levels of the same cell with nothing added. They can be tail states, and they and the film's own traps can lie on the miscoordinated atoms that a fast quench leaves. U is the level at which a charge gains an electron less that at which it loses one. It is given only at sites where every carrier is on or beside the defect, so its mean needn't be the difference of the mean levels. A carrier counts as spread if under about half of it lies in a sphere of 15 atoms' volume. So small a cell can't hold a shallow, hydrogen-like state. A state with no unpaired electron is spin-restricted. Each method has its own state of each charge, which is the lowest that it found, except that one with a spread carrier has to be 0.7 eV lower to count, and one with a carrier trapped elsewhere 0.5 eV. Charges that weren't tried can be lower, as the film itself can trap further carriers. A bond is any contact within 0.45 Å of the covalent radii's sum that no third atom bridges at over 80°. Formation energies have the Fermi level at the method's own valence edge, and exchange atoms with N₂ molecules and O₂ molecules. They leave out what the glass itself gained, where undoing the defect shows a gain. An atom's spin or share is that in its Voronoi cell.", "charges_tried": ["+1", "0", "−1"], "site": "4 of 6", "place_angstrom": [6.25, 4.98, 9.05], "bonds_of_the_O_that_was_there_in_r2scan": "Sc at 2.04, Sc at 2.07, Sc at 2.13, Sc at 2.17 Å", "the_host_cells_atoms_by_number_of_bonds_in_r2scan": {"O": {"3": 13, "4": 43, "5": 7}, "Sc": {"5": 8, "6": 32, "7": 2}}, "structure_before_relaxing_made_from_the_r2scan_host": {"lattice_angstrom": [[11.027, -0.122, -0.189], [-0.12, 10.62, 0.17], [-0.19, 0.171, 10.776]], "positions_angstrom": {"O1": [2.89, 3.08, 10.77], "O2": [1.71, 7.63, 6.31], "O3": [9.1, 9.19, 2.52], "O4": [2.95, 7.36, 9.34], "O5": [10.65, 0.15, 7.75], "O6": [8.34, 1.77, 1.38], "O7": [5.42, 10.42, 2.35], "O8": [5.38, 1.63, 0.07], "O9": [8.6, 3.64, 9.01], "O10": [4.48, 5.34, 0.27], "O11": [9.45, 4.36, 0.92], "O12": [4.14, 10.11, 10.25], "O13": [6.62, 3.95, 1.01], "O14": [6.63, 7.41, 5.62], "O15": [5.94, 8.07, 9.3], "O16": [0.76, 5.6, 4.47], "O17": [7.19, 2.51, 3.78], "O18": [2.58, 1.16, 2.16], "O19": [5.64, 10.41, 7.6], "O20": [5.43, 2.51, 8.28], "O21": [4.78, 2.36, 5.37], "O22": [0.58, 3.05, 1.67], "O23": [3.97, 7.84, 4.57], "O24": [7.42, 6.65, 0.58], "O25": [2.36, 10.09, 7.26], "O26": [10.72, 2.45, 6.21], "O27": [9.4, 1.03, 9.89], "O28": [2.3, 2.55, 6.88], "O29": [0.96, 5.65, 10.34], "O30": [1.84, 0.39, 9.85], "O31": [2.12, 5.39, 2.17], "O32": [0.4, 8.61, 9.09], "O33": [4.26, 7.55, 1.46], "O34": [9.73, 8.74, -0.01], "O35": [9.16, 7.34, 4.22], "O36": [3.1, 5.13, 5.84], "O37": [6.96, 10.06, 10.73], "O38": [10.52, 9.24, 5.62], "O39": [3.54, 4.68, 8.58], "O40": [1.35, 8.22, 3.77], "O41": [11.09, 0.06, 1.25], "O42": [9.83, 6.76, 6.66], "O43": [10.41, 6.72, 1.72], "O44": [6.51, 7.95, 2.59], "O45": [0.88, 5.03, 7.56], "O46": [1.72, 0.42, 4.64], "O47": [4.54, 7.12, 7.3], "O48": [4.6, 2.7, 2.71], "O49": [0.0, 3.03, 9.31], "O50": [5.93, 4.58, 6.08], "O51": [9.88, 0.93, 3.95], "O52": [4.34, 10.42, 4.97], "O53": [9.8, 3.81, 3.63], "O54": [8.12, 8.81, 7.96], "O55": [1.45, 8.19, 0.75], "O56": [7.37, 5.39, 3.35], "O57": [1.94, 3.0, 3.96], "O58": [8.65, 4.44, 6.41], "O59": [4.61, 5.44, 3.57], "O60": [9.11, 6.43, 9.35], "O61": [7.87, 1.87, 6.7], "O62": [7.07, 10.08, 5.03], "Sc63": [2.46, 9.35, 9.08], "Sc64": [-0.14, 10.44, 10.15], "Sc65": [5.54, 8.98, 0.95], "Sc66": [8.99, 9.73, 4.45], "Sc67": [4.95, 6.31, 5.55], "Sc68": [5.68, 6.03, 1.89], "Sc69": [2.48, 6.34, 7.51], "Sc70": [3.37, 0.88, 0.34], "Sc71": [5.64, 3.76, 4.16], "Sc72": [2.7, 3.39, 2.0], "Sc73": [1.22, 3.93, 5.71], "Sc74": [6.25, 1.68, 1.88], "Sc75": [0.05, 4.94, 2.54], "Sc76": [2.6, 6.38, 3.9], "Sc77": [10.13, 2.63, 0.06], "Sc78": [8.93, -0.09, 0.85], "Sc79": [6.15, 0.87, 5.85], "Sc80": [5.58, 9.08, 4.0], "Sc81": [7.86, 8.22, 9.87], "Sc82": [9.63, 1.86, 7.99], "Sc83": [1.66, 4.04, 9.36], "Sc84": [8.2, 3.71, 2.39], "Sc85": [0.03, 7.37, 5.23], "Sc86": [7.08, 3.67, 7.59], "Sc87": [2.77, 6.6, 0.54], "Sc88": [10.04, 8.7, 7.46], "Sc89": [0.25, 8.77, 2.19], "Sc90": [6.23, 8.53, 7.34], "Sc91": [-0.27, 7.25, 10.59], "Sc92": [9.09, 2.5, 4.99], "Sc93": [2.58, 9.24, 5.36], "Sc94": [3.46, 1.41, 4.06], "Sc95": [4.05, 3.46, 6.97], "Sc96": [4.89, 3.71, 10.18], "Sc97": [5.78, 0.57, 9.27], "Sc98": [9.92, 5.15, 7.85], "Sc99": [8.43, 7.24, 2.36], "Sc100": [8.11, 6.07, 5.29], "Sc101": [7.8, 5.11, 10.37], "Sc102": [4.82, 6.47, 9.22], "Sc103": [1.11, 0.87, 6.58], "Sc104": [0.62, 1.41, 3.02], "N105": [6.25, 4.98, 9.05]}}, "gap_in_hse06_ev": 5.51, "gap_in_r2scan_ev": 4.25, "levels": [{"charges": "+1/0", "above_valence_edge_in_hse06_ev": 2.27, "below_conduction_edge_in_hse06_ev": 3.25, "above_valence_edge_in_r2scan_ev": 1.21}, {"charges": "0/−1", "above_valence_edge_in_hse06_ev": 1.81, "below_conduction_edge_in_hse06_ev": 3.71, "above_valence_edge_in_r2scan_ev": 1.15}, {"charges": "+1/−1", "above_valence_edge_in_hse06_ev": 2.04, "below_conduction_edge_in_hse06_ev": 3.48, "above_valence_edge_in_r2scan_ev": 1.18}], "vertical_levels": [{"from_charge": "0", "to_charge": "+1", "above_valence_edge_in_hse06_ev": 0.1, "below_conduction_edge_in_hse06_ev": 5.41}, {"from_charge": "0", "to_charge": "−1", "above_valence_edge_in_hse06_ev": 3.01, "below_conduction_edge_in_hse06_ev": 2.51}, {"from_charge": "−1", "to_charge": "0", "above_valence_edge_in_hse06_ev": 0.72, "below_conduction_edge_in_hse06_ev": 4.8}], "u_by_charge_in_hse06_ev": {"0": -0.46}, "states_in_hse06": [{"charge": "+1", "unpaired_electrons": 0, "carriers": "on or beside the defect", "lowest_of_the_charges_tried_at_fermi_levels": "below 2.04 eV", "formation_energy_in_hse06_ev": 3.59, "formation_energy_in_r2scan_ev": 4.48, "correction_included_in_hse06_ev": 0.08, "bonds_of_the_added_N": "O at 1.51, Sc at 2.17, Sc at 2.18, Sc at 2.21, Sc at 2.22 Å", "new_bonds_between_anions": ["O20–N105 at 1.51 Å"], "other_minima": [{"uncorrected_energy_over_this_in_hse06_ev": 1.01, "unpaired_electrons": 2}], "unpaired_electrons_tried_in_either_method": [0, 2], "starts": {"HSE06": 2, "r²SCAN": 17}, "largest_force_ev_per_angstrom": 0.003, "relaxed_positions_of_atoms_that_moved_over_0.15_angstrom": {"O6": [8.26, 1.63, 1.46], "O9": [8.76, 3.77, 8.72], "O10": [4.59, 5.48, 0.27], "O11": [9.46, 4.12, 0.83], "O12": [4.06, 9.97, 10.41], "O14": [6.52, 7.53, 5.53], "O16": [0.91, 5.66, 4.37], "O19": [5.77, 10.56, 7.73], "O20": [5.64, 3.29, 8.5], "O21": [4.85, 2.43, 5.53], "O22": [0.64, 3.01, 1.89], "O24": [7.45, 6.48, 0.55], "O25": [2.41, 10.14, 7.39], "O27": [9.2, 0.98, 9.85], "O28": [2.33, 2.67, 7.26], "O29": [0.94, 5.64, 10.17], "O31": [2.1, 5.33, 2.03], "O33": [3.96, 7.46, 1.76], "O35": [9.2, 7.15, 4.1], "O36": [3.16, 5.09, 6.02], "O37": [6.84, 9.81, 10.93], "O39": [3.46, 4.77, 8.68], "O40": [1.3, 8.34, 3.69], "O41": [10.98, 0.2, 1.18], "O46": [1.82, 0.46, 4.82], "O49": [0.09, 2.74, 9.54], "O50": [6.1, 4.79, 5.93], "O52": [4.46, 10.43, 5.14], "O57": [2.07, 2.94, 4.11], "O58": [8.78, 4.52, 6.18], "Sc65": [5.31, 8.89, 1.19], "Sc66": [9.03, 9.87, 4.4], "Sc73": [1.32, 4.07, 5.67], "Sc76": [2.72, 6.8, 3.36], "Sc77": [10.31, 2.33, 0.3], "Sc80": [5.65, 9.06, 4.14], "Sc83": [1.64, 3.92, 9.25], "Sc86": [7.29, 3.78, 7.31], "Sc87": [2.74, 6.46, 0.39], "Sc92": [9.21, 2.6, 5.0], "Sc93": [2.59, 9.28, 5.53], "Sc95": [4.03, 3.61, 7.07], "Sc96": [4.85, 3.74, 10.44], "Sc97": [5.8, 0.24, 9.51], "Sc98": [9.94, 5.27, 7.74], "Sc100": [7.99, 6.1, 5.18], "Sc101": [7.89, 4.94, 10.29], "Sc103": [1.23, 1.02, 6.75], "Sc104": [0.73, 1.36, 3.15], "N105": [6.14, 4.64, 8.95]}}, {"charge": "0", "unpaired_electrons": 1, "carriers": "on or beside the defect", "formation_energy_in_hse06_ev": 5.86, "formation_energy_in_r2scan_ev": 5.69, "bonds_of_the_added_N": "Sc at 2.11, Sc at 2.13, Sc at 2.25, Sc at 2.25 Å", "atoms_with_most_spin": [{"atom": "N105", "spin": 0.8}], "unpaired_electrons_tried_in_either_method": [1], "starts": {"HSE06": 1, "r²SCAN": 17}, "largest_force_ev_per_angstrom": 0.017, "relaxed_positions_of_atoms_that_moved_over_0.15_angstrom": {"O1": [2.81, 2.9, 10.65], "O10": [4.09, 4.81, 0.8], "O15": [6.03, 8.18, 9.24], "O28": [2.3, 2.62, 7.05], "O33": [4.62, 7.2, 0.62], "O44": [6.33, 7.85, 2.55], "O55": [1.49, 8.04, 0.83], "Sc65": [5.65, 8.88, 0.83], "Sc68": [5.67, 5.86, 1.85], "Sc72": [2.79, 3.48, 1.89], "Sc87": [2.71, 6.43, 0.54], "Sc102": [4.79, 6.71, 9.3]}}, {"charge": "−1", "unpaired_electrons": 0, "lowest_of_the_charges_tried_at_fermi_levels": "above 2.04 eV", "formation_energy_in_hse06_ev": 7.66, "formation_energy_in_r2scan_ev": 6.83, "correction_included_in_hse06_ev": 0.09, "bonds_of_the_added_N": "Sc at 2.01, Sc at 2.05, Sc at 2.05, Sc at 2.11 Å", "unpaired_electrons_tried_in_either_method": [0], "starts": {"HSE06": 1, "r²SCAN": 9}, "largest_force_ev_per_angstrom": 0.034, "relaxed_positions_of_atoms_that_moved_over_0.15_angstrom": {"O49": [0.09, 2.92, 9.36]}}]}